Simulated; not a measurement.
{"subject": "A step of wet etching: the Si–Br bond of Si(SiH₃)₃–Br, attacked in water by H₃O⁺ (hydrolysis), with 2 further water molecules", "context": "The cluster is a free molecule that stands for one site of silicon after a halogen's etch, with no lattice to hold it. The etchant is met in acid baths. Clusters and etchants are crossed systematically, so this needn't be a workable etch, and one step's rate isn't a film's etch rate.", "cluster_smiles": "[SiH3][Si:1]([SiH3])([SiH3])[Br:2]", "etchant_smiles": "[OH3+:3]", "numbered_atoms": "1 is the centre, 2 leaves it, and 3 or an atom like it attacks. Protons on N, O, S and halogens are free to move, so the names are of the starting forms.", "total_charge": 1, "method": {"search": "A learned potential (OrbMol-v2), with a correction for the solvent that we fitted to DFT, searched at random for the complexes, intermediates and saddles, with protons passing directly or by way of the other molecules. It kept only paths on which the named etchant breaks the named bond, though a water may bind the centre too, and which leave the cluster's other bonds whole. So an attack by another of the molecules, on another bond or on a capping group may be faster. Most of that search ran on a quicker network that we taught to copy the potential, which then refined the lowest. All structures are closed shells, so no path by way of radicals, or of the solid's own electrons and holes, was searched.", "structures_and_vibrations": "B3LYP-D4 in PySCF, in a C-PCM continuum of water with SMD's radii (but at least 2 Å for metals), then converged the lowest candidates, followed each saddle downhill to both its ends by relaxations in short steps, and gave the vibrations, by differences of its forces. Its basis is def2-SVP on H to F, and def2-TZVP on heavier atoms without the main groups' f functions, with diffuse functions on N, chalcogens and halogens. Every structure, vibration and energy here is from DFT or beyond. ", "energies": "Final energies are single points by PySCF, in the def2-TZVPD basis with density fitting, in SMD's continuum of water at 25 °C, with SMD18's radii for Br and I and at least 2 Å for each metal. Elements past Kr have def2's scalar-relativistic core potentials, and there is no other relativity, no spin–orbit coupling and no counterpoise correction. The second continuum is C-PCM, with 1.2 times the van der Waals radii (1.32 Å for H, and at least 2.4 Å for metals) and no surface tensions. The values in a vacuum are on the same structures. There most ions with two or more negative charges don't bind their last electrons, which only the basis holds in. CCSD(T) is a composite estimate of its basis limit in a vacuum, with ωB97M-V's solvation energy added: Hartree–Fock in quadruple zeta, MP2's correlation extrapolated from triple and quadruple zeta (both by PySCF), and Psi4's DLPNO-CCSD(T) less its local MP2 in triple zeta, with its normal cut-offs, but for a tight one on pairs and looser ones on triples. The bases are jun-cc-pV(n+d)Z for H, B to F and Al to Cl, cc-pwCVnZ for the d block, and aug-cc-pwCVnZ less its highest diffuse shell for the heavier p block, with core potentials from Cu on. The d block's outer cores and the heavier p block's d shells are correlated, and other cores are frozen. On 14 small reactions of ours, the local approximation was 0.014 eV (0.6% of their mean size) from canonical CCSD(T) on average, and at most 0.04 eV (3%), and bound every complex a little too weakly. ωB97M-V was repeated in def2-QZVPPD, as a check of the basis. Psi4 repeated ωB97M-V as a second code, with PCMSolver's IEF-PCM on the same spheres, in the median of five tilings. It began from PySCF's orbitals in a small basis, and took from PySCF SMD's surface tensions and any core potentials' integrals.", "charges_and_bond_orders": "Charges, Wiberg's bond orders (both in intrinsic atomic orbitals) and frontier levels are ωB97M-V's in SMD. Atoms are numbered by their lines in that point's own structure, and angles are in degrees.", "free_energies": "A free energy adds to each method's energy the zero-point and thermal terms of a rigid rotor and harmonic oscillator, with Grimme's free-rotor entropy for soft modes, at 1 mol/L. Each state is the lowest arrangement that was found for it, with no symmetry number or entropy of conformers, so values are for one bond. Changes of conformer and of hydrogen bonds, the moves of protons away from an intermediate's centre or within the reactants' and products' complexes, and a metal's uptake of water are all taken to be fast.", "barriers_and_rates": "The barrier is the largest rise in free energy along the path, from the separate reactants, their complex, or any intermediate that is reached before that rise's top. B3LYP-D4, with estimated thermal terms, judges which minima off the path are so reached. But where such a minimum seemed deep enough to raise the barrier, and its way in lay within about 30 kJ/mol of that top, ωB97M-V at 25 °C settles it for all methods. Every method's barrier is along the path that is lowest by ωB97M-V, which needn't be its own lowest. Rates are Eyring's, with no tunnelling or recrossing. The continuum is that of pure water at 25 °C at every temperature, which is a rough stand-in for a hot or concentrated bath, and its own entropy is counted in the energy. Bringing molecules together costs a gas's entropy here, so a barrier from the separate reactants probably grows too fast with temperature, by roughly 15 kJ/mol in 100 K, and these rates give no reliable activation energy."}, "known_errors": "These calculations missed their check against measurements, in every method. On 31 measured rates of molecules in water, ωB97M-V's barriers are 13 kJ/mol (17%) off on average, which is over a hundredfold in rate. It orders 49 of 53 clearly different pairs of molecules' rates rightly, but its differences are about as far off as the measured ones are large. Against 19 etch rates of Si, Ge and their compounds, each taken as one site's barrier, it's 27 kJ/mol (30%) off, and orders only 16 of 21 clear pairs rightly, so it doesn't predict selectivities. Its 22 activation energies are 30 kJ/mol (51%) too low on average. No molecule tested an oxidation, fluoride's attack on Si, or any bond of Si or Ge but Si–O, and nothing tested HfO₂, ZrO₂, a low-k film or any III–V compound but AlN. H₃O⁺ has to stay beside the bond, and one of its own few waters attacks, so its barrier is probably higher than in a bath. Water's own path also runs in such a bath, so a barrier above water's doesn't mean that this etchant slows the step. In our own tests, three new searches in place of the one, with an earlier and less thorough way of following them up, moved 102 barriers by 4 kJ/mol (6%) on average, 13 of them by over 10, and by at most 26. Converging and vibrating the structures again in a triple-zeta basis on every atom moved 21 smaller cases' barriers by 1.2 kJ/mol (1.4%) on average, and by at most 4. The forces leave out the grid's response. Adding it, on a finer grid, moved 34 structures' free energies by 0.3 kJ/mol on average (0.4% of a typical barrier), and by at most 3.", "separate_reactants": {"about": "The zero of every level is the cluster alone at 1 mol/L, and the etchant together with its waters at 1 mol/L, each in the continuum.", "cluster": {"centre": "Si2", "centre's_charge": 0.14, "centre's_neighbours": [{"atoms": "Si2–Br5", "group": "Br, which leaves", "length_ang": 2.303, "bond_order": 0.86, "charge": -0.32, "hydrogen_bonds_accepted": 0}, {"atoms": "Si2–Si1", "group": "SiH₃", "length_ang": 2.346, "bond_order": 0.97, "charge": 0.42, "angle_from_the_leaving_atom": 106}, {"atoms": "Si2–Si3", "group": "SiH₃", "length_ang": 2.346, "bond_order": 0.97, "charge": 0.42, "angle_from_the_leaving_atom": 106}, {"atoms": "Si2–Si4", "group": "SiH₃", "length_ang": 2.346, "bond_order": 0.97, "charge": 0.42, "angle_from_the_leaving_atom": 106}], "highest_filled_eV": -9.547, "lowest_empty_eV": 0.407}, "etchant_with_its_waters": {"molecules": "H₃O⁺ + 2 H₂O", "highest_filled_eV": -12.399}}, "mechanism": "associative: the centre takes a new group, and the bond breaks afterwards", "lowest_path_found": [{"point": "the reactants' complex", "molecules": "Si₄H₉Br + H₃O⁺ + 2 H₂O", "free_energy_at_25_C_kJ_per_mol": {"ωB97M-V": 33.7, "PBE0-D3(BJ)": 34.4, "r²SCAN-D4": 36.9, "LC-ωPBE-D3(BJ)": 33.8, "ωB97M-V in C-PCM": 41.4}, "energy_without_thermal_terms_by_ωB97M-V_kJ_per_mol": -21.1, "centre": "Si2", "centre's_charge": 0.15, "centre's_neighbours": [{"atoms": "Si2–Br5", "group": "Br, which leaves", "length_ang": 2.338, "bond_order": 0.81, "charge": -0.35, "hydrogen_bonds_accepted": 0}, {"atoms": "Si2–Si1", "group": "SiH₃", "length_ang": 2.348, "bond_order": 0.97, "charge": 0.43, "angle_from_the_leaving_atom": 101}, {"atoms": "Si2–Si3", "group": "SiH₃", "length_ang": 2.347, "bond_order": 0.97, "charge": 0.43, "angle_from_the_leaving_atom": 101}, {"atoms": "Si2–Si4", "group": "SiH₃", "length_ang": 2.347, "bond_order": 0.98, "charge": 0.43, "angle_from_the_leaving_atom": 100}]}, {"point": "saddle 1", "what": "Between the two ends of its descents, Si2–O6 forms.", "unstable_mode_per_cm": "84i", "that_mode_mostly_changes": [], "free_energy_at_25_C_kJ_per_mol": {"ωB97M-V": 52.8, "PBE0-D3(BJ)": 50.3, "r²SCAN-D4": 54.8, "LC-ωPBE-D3(BJ)": 49.8, "ωB97M-V in C-PCM": 65.0}, "energy_without_thermal_terms_by_ωB97M-V_kJ_per_mol": 12.0, "note": "By ωB97M-V, with the thermal terms, it lies under a neighbouring minimum, and so is no barrier from that side.", "centre": "Si2", "centre's_charge": 0.13, "centre's_neighbours": [{"atoms": "Si2–Br5", "group": "Br, which leaves", "length_ang": 2.328, "bond_order": 0.83, "charge": -0.31, "hydrogen_bonds_accepted": 1}, {"atoms": "Si2–Si1", "group": "SiH₃", "length_ang": 2.349, "bond_order": 0.97, "charge": 0.44, "angle_from_the_leaving_atom": 103}, {"atoms": "Si2–Si3", "group": "SiH₃", "length_ang": 2.348, "bond_order": 0.97, "charge": 0.43, "angle_from_the_leaving_atom": 104}, {"atoms": "Si2–Si4", "group": "SiH₃", "length_ang": 2.349, "bond_order": 0.97, "charge": 0.43, "angle_from_the_leaving_atom": 103}], "other_changing_bonds": [{"atoms": "O8–H23", "length_ang": 1.252, "bond_order": 0.37}], "other_imaginary_modes_counted_as_real_per_cm": ["35i"]}, {"point": "intermediate 1", "what": "an adduct", "molecules": "Si₄H₁₁OBr + H₃O⁺ + H₂O", "free_energy_at_25_C_kJ_per_mol": {"ωB97M-V": 56.1, "PBE0-D3(BJ)": 60.0, "r²SCAN-D4": 62.8, "LC-ωPBE-D3(BJ)": 59.6, "ωB97M-V in C-PCM": 62.7}, "energy_without_thermal_terms_by_ωB97M-V_kJ_per_mol": -0.2, "centre": "Si2", "centre's_charge": 0.21, "centre's_neighbours": [{"atoms": "Si2–Br5", "group": "Br, which leaves", "length_ang": 2.557, "bond_order": 0.52, "charge": -0.47, "hydrogen_bonds_accepted": 1}, {"atoms": "Si2–Si1", "group": "SiH₃", "length_ang": 2.345, "bond_order": 0.98, "charge": 0.44, "angle_from_the_leaving_atom": 90}, {"atoms": "Si2–Si3", "group": "SiH₃", "length_ang": 2.343, "bond_order": 0.98, "charge": 0.44, "angle_from_the_leaving_atom": 91}, {"atoms": "Si2–Si4", "group": "SiH₃", "length_ang": 2.343, "bond_order": 0.98, "charge": 0.44, "angle_from_the_leaving_atom": 90}, {"atoms": "Si2–O6", "group": "OH₂", "length_ang": 2.211, "bond_order": 0.24, "charge": -0.7, "hydrogen_bonds_accepted": 0, "angle_from_the_leaving_atom": 177}]}, {"point": "held point 1", "what": "No clearly lower saddle was found for this part, in which Si2–Br5 breaks. So B3LYP-D4 held that bond at a series of lengths, and relaxed each structure from its neighbour, starting from an arrangement that the learned potential had searched for. This is that scan's highest point.", "scan's_lengths_ang": [2.57, 2.6, 2.75, 2.9, 3.06], "scan's_B3LYP-D4_energies_above_a_minimum_with_the_bond_whole_kJ_per_mol": [19.6, 18.6, 13.2, 10.8, 10.7], "free_energy_at_25_C_kJ_per_mol": {"ωB97M-V": 75.9, "PBE0-D3(BJ)": 81.9, "r²SCAN-D4": 85.7, "LC-ωPBE-D3(BJ)": 79.2, "ωB97M-V in C-PCM": 89.9}, "energy_without_thermal_terms_by_ωB97M-V_kJ_per_mol": 14.1, "centre": "Si2", "centre's_charge": 0.25, "centre's_neighbours": [{"atoms": "Si2–Br5", "group": "Br, which leaves", "length_ang": 2.574, "bond_order": 0.44, "charge": -0.48, "hydrogen_bonds_accepted": 1}, {"atoms": "Si2–Si1", "group": "SiH₃", "length_ang": 2.345, "bond_order": 0.98, "charge": 0.43, "angle_from_the_leaving_atom": 87}, {"atoms": "Si2–Si3", "group": "SiH₃", "length_ang": 2.346, "bond_order": 0.98, "charge": 0.43, "angle_from_the_leaving_atom": 88}, {"atoms": "Si2–Si4", "group": "SiH₃", "length_ang": 2.345, "bond_order": 0.98, "charge": 0.42, "angle_from_the_leaving_atom": 87}, {"atoms": "Si2–O6", "group": "OH₂", "length_ang": 2.025, "bond_order": 0.34, "charge": -0.71, "hydrogen_bonds_accepted": 0, "angle_from_the_leaving_atom": 178}]}, {"point": "the products' complex", "molecules": "Si₄H₁₁O⁺ + Br⁻ + H₃O⁺ + H₂O", "energy_without_thermal_terms_by_ωB97M-V_kJ_per_mol": 10.1, "centre": "Si2", "centre's_charge": 0.38, "centre's_neighbours": [{"atoms": "Si2–Br5", "group": "Br, which leaves", "length_ang": 4.052, "bond_order": 0, "charge": -0.68, "hydrogen_bonds_accepted": 2}, {"atoms": "Si2–Si1", "group": "SiH₃", "length_ang": 2.349, "bond_order": 0.98, "charge": 0.43}, {"atoms": "Si2–Si3", "group": "SiH₃", "length_ang": 2.353, "bond_order": 0.98, "charge": 0.43}, {"atoms": "Si2–Si4", "group": "SiH₃", "length_ang": 2.352, "bond_order": 0.97, "charge": 0.41}, {"atoms": "Si2–O7", "group": "OH₂", "length_ang": 1.783, "bond_order": 0.58, "charge": -0.68, "hydrogen_bonds_accepted": 0}]}], "barrier": {"range_over_the_methods_kJ_per_mol": 14.0, "that_range_as_percent_of_ωB97M-V's_barrier": 18, "by_ωB97M-V_it_runs": "from the separate reactants to held point 1", "its_parts_by_ωB97M-V_kJ_per_mol": {"energy_in_a_vacuum": 31.6, "the_continuum": -17.5, "zero_point_energy": 11.0, "thermal_enthalpy": 0.3, "minus_T_times_entropy": 50.5}, "the_same_rise_by_the_structures'_B3LYP-D4_kJ_per_mol": 94.2, "the_same_rise_in_repeats_kJ_per_mol": {"ωB97M-V by Psi4": 75.2}}, "rates": [{"celsius": 25, "barrier_by_ωB97M-V_kJ_per_mol": 75.9, "log10_of_the_rate_per_second_with_1_mol_per_L_of_etchant": {"ωB97M-V": -0.5, "PBE0-D3(BJ)": -1.6, "r²SCAN-D4": -2.2, "LC-ωPBE-D3(BJ)": -1.1, "ωB97M-V in C-PCM": -3.0}, "log10_of_the_dilute_rate_constant_from_the_separate_reactants_by_ωB97M-V_L_per_mol_s": -0.5}, {"celsius": 80, "barrier_by_ωB97M-V_kJ_per_mol": 85.2, "log10_of_the_rate_per_second_with_1_mol_per_L_of_etchant": {"ωB97M-V": 0.3, "PBE0-D3(BJ)": -0.6, "r²SCAN-D4": -1.2, "LC-ωPBE-D3(BJ)": -0.2, "ωB97M-V in C-PCM": -1.8}}, {"celsius": 160, "barrier_by_ωB97M-V_kJ_per_mol": 98.5, "log10_of_the_rate_per_second_with_1_mol_per_L_of_etchant": {"ωB97M-V": 1.1, "PBE0-D3(BJ)": 0.3, "r²SCAN-D4": -0.1, "LC-ωPBE-D3(BJ)": 0.7, "ωB97M-V in C-PCM": -0.6}}], "net_reaction": {"about": "That bond's reaction with the neutral reagent, between separate molecules in the continuum with no explicit water, each at 1 mol/L but for water, which is pure. Against eight measured equilibria, ωB97M-V's net reactions are 28 kJ/mol (109%) too favourable for the four in which HF replaces a borate's OH, and 6 (47%) off on average for the rest.", "smiles": "O + [SiH3][Si]([SiH3])([SiH3])Br >> Br + O[Si]([SiH3])([SiH3])[SiH3]", "free_energy_at_25_C_kJ_per_mol": {"ωB97M-V": 26.5, "PBE0-D3(BJ)": 33.8, "r²SCAN-D4": 24.9, "LC-ωPBE-D3(BJ)": 29.1, "CCSD(T)": 30.1, "ωB97M-V in C-PCM": 20.0}, "energy_without_thermal_terms_by_ωB97M-V_kJ_per_mol": 43.5}, "other_saddles_or_held_points": {"about": "These are the structures' own B3LYP-D4 energies, with no thermal terms, above the reactants' complex. None is on the paths above.", "list": [{"between": ["the reactants' complex", "the products' complex"], "is_a_saddle": true, "energy_kJ_per_mol": 56.8, "changing_bonds_ang": ["Si–Br 3.15", "Si–O 1.90"]}]}, "starts_in_the_search": 11674, "doubts": ["Some of these results are doubtful; see the notes after them."], "series": ["Si–Br, with H or SiH₃ on the centre, in which what changes is the number of SiH₃ groups on the centre", "Si(SiH₃)₃–Br with each etchant"], "structures_ang": {"the separate cluster": ["Si 1.921 -0.595 1.038", "Si -0.146 0.277 0.353", "Si -1.798 -1.371 0.111", "Si 0.032 1.670 -1.526", "Br -0.856 1.632 2.076", "H 1.742 -1.371 2.292", "H 2.877 0.517 1.278", "H 2.455 -1.486 -0.024", "H -1.923 -2.139 1.376", "H -3.098 -0.729 -0.208", "H -1.415 -2.291 -0.992", "H 0.496 0.867 -2.688", "H -1.294 2.265 -1.833", "H 1.008 2.754 -1.251"], "the reactants' complex": ["Si -1.177 -0.935 2.984", "Si -0.878 0.587 1.221", "Si -2.074 0.126 -0.745", "Si 1.274 1.501 1.010", "Br -2.042 2.448 2.024", "O 1.562 -1.056 -2.218", "O 0.664 -1.740 0.052", "O 1.127 1.345 -2.852", "H -2.633 -1.166 3.165", "H -0.503 -2.233 2.734", "H -0.628 -0.329 4.225", "H -1.809 1.211 -1.728", "H -3.523 0.125 -0.417", "H -1.707 -1.177 -1.350", "H 2.281 0.519 0.541", "H 1.213 2.637 0.056", "H 1.679 2.017 2.344", "H 1.182 -1.335 -1.292", "H 1.147 -1.616 -2.898", "H 1.348 -0.058 -2.439", "H 0.078 -2.512 -0.010", "H 1.382 -2.010 0.649", "H 0.259 1.696 -2.590", "H 1.777 1.955 -2.465"], "saddle 1": ["Si 3.210 0.925 -0.873", "Si 1.168 0.024 -0.139", "Si -0.389 -0.328 -1.861", "Si 0.298 1.002 1.811", "Br 1.754 -2.123 0.545", "O 0.245 3.632 -1.220", "O -3.125 -1.385 1.245", "O -1.510 -3.183 1.265", "H 3.740 0.068 -1.964", "H 3.017 2.308 -1.372", "H 4.168 0.930 0.262", "H -1.572 -1.043 -1.317", "H -0.814 0.976 -2.429", "H 0.242 -1.155 -2.920", "H -0.775 0.127 2.348", "H 1.385 1.119 2.817", "H -0.257 2.345 1.514", "H -0.609 -2.872 1.043", "H -0.560 3.209 -0.883", "H 0.441 3.146 -2.035", "H -2.900 -0.739 1.941", "H -3.093 -0.900 0.399", "H -2.327 -2.235 1.234", "H -1.738 -3.847 0.589"], "intermediate 1": ["Si 3.178 0.996 -0.909", "Si 0.941 0.592 -0.335", "Si -0.518 -0.283 -1.947", "Si 0.205 1.103 1.830", "Br 1.576 -1.765 0.427", "O 0.474 2.672 -0.922", "O -3.132 -1.367 1.258", "O -1.351 -3.039 1.214", "H 3.628 -0.042 -1.871", "H 3.352 2.337 -1.528", "H 4.009 0.917 0.319", "H -1.560 -1.101 -1.276", "H -1.182 0.794 -2.726", "H 0.253 -1.148 -2.875", "H -0.776 0.084 2.276", "H 1.377 1.081 2.742", "H -0.432 2.446 1.891", "H -0.482 -2.636 0.949", "H -0.441 2.974 -0.784", "H 0.697 2.939 -1.830", "H -2.931 -0.690 1.928", "H -3.172 -0.890 0.410", "H -2.144 -2.262 1.216", "H -1.568 -3.713 0.543"], "held point 1": ["Si 0.208 0.192 3.182", "Si 0.073 0.039 0.846", "Si -2.044 -0.086 -0.157", "Si 2.004 0.329 -0.451", "Br -0.187 2.600 0.821", "O 0.203 -1.981 0.900", "O 0.142 -3.147 -1.424", "O -0.505 3.026 -2.311", "H -1.072 0.726 3.713", "H 1.310 1.109 3.565", "H 0.460 -1.141 3.794", "H -2.039 0.665 -1.439", "H -3.049 0.525 0.750", "H -2.444 -1.490 -0.437", "H 1.661 1.040 -1.711", "H 2.993 1.143 0.301", "H 2.630 -0.975 -0.802", "H 0.275 2.624 -2.753", "H 0.925 -2.380 1.415", "H 0.188 -2.455 0.003", "H -0.744 -3.089 -1.818", "H 0.726 -2.695 -2.056", "H -0.412 2.875 -1.309", "H -1.303 2.546 -2.620"], "the products' complex": ["Si 1.213 -2.359 -1.610", "Si -0.268 -1.238 -0.172", "Si -1.076 -2.598 1.570", "Si -1.930 -0.026 -1.313", "Br -0.714 1.260 2.986", "O 1.571 2.033 -0.672", "O 0.764 -0.030 0.636", "O 0.055 3.443 0.861", "H 2.248 -3.072 -0.821", "H 1.861 -1.379 -2.518", "H 0.421 -3.333 -2.403", "H -1.410 -3.914 0.967", "H -2.287 -2.014 2.192", "H -0.007 -2.769 2.586", "H -1.285 0.930 -2.249", "H -2.767 -0.987 -2.075", "H -2.772 0.717 -0.344", "H 2.523 2.235 -0.658", "H 1.167 0.730 0.078", "H 1.305 2.031 -1.609", "H -0.204 2.791 1.601", "H 0.366 0.397 1.481", "H 0.695 2.959 0.218", "H 0.530 4.194 1.269"]}, "notes_on_the_results": {"doubts": ["The highest point of the climb is held point 1, and no saddle, so the barrier is only a rough one."]}, "run_times": ["search by a learned potential (OrbMol-v2) plus a model of solvation (24 atoms): 575 s on 32 vCPUs (Intel Xeon).", "convergence of saddles, with the descents to their ends, by B3LYP-D4 in C-PCM water, in PySCF, 4 runs (24 atoms): 336 to 1,865 s each on 8 vCPUs (AMD EPYC, Intel Xeon).", "relaxation of the lowest candidates by B3LYP-D4 in C-PCM water, in PySCF, 6 runs (14 to 24 atoms): 30 to 909 s each on 8 vCPUs (AMD EPYC, Intel Xeon).", "vibrations by B3LYP-D4 in C-PCM water, in PySCF, 8 runs (14 to 24 atoms): 125 to 930 s each on 16 vCPUs (AMD EPYC, Intel Xeon).", "def2-TZVPD single points in PySCF, in four functionals in SMD water, and in ωB97M-V also in C-PCM and a vacuum, 12 runs (2 to 24 atoms): 16 to 830 s each on 4 vCPUs (AMD EPYC, Intel Xeon).", "search by a learned potential (OrbMol-v2) plus a model of solvation, 5 runs (10 to 24 atoms): 21 to 596 s each on 16 vCPUs (AMD EPYC).", "relaxed scan of a bond by B3LYP-D4 in C-PCM water, in PySCF (24 atoms): 287 s on 8 vCPUs (AMD EPYC).", "relaxation of the lowest candidates by B3LYP-D4 in C-PCM water, in PySCF, 4 runs (2 to 15 atoms): 16 to 128 s each on 4 vCPUs (AMD EPYC, Intel Xeon).", "vibrations by B3LYP-D4 in C-PCM water, in PySCF, 3 runs (2 to 10 atoms): 7 to 80 s each on 4 vCPUs (AMD EPYC).", "search by a learned potential (OrbMol-v2) plus a model of solvation, 2 runs (2 to 3 atoms): 10 to 18 s each on 4 vCPUs (AMD EPYC).", "ωB97M-V/def2-QZVPPD single point in SMD water, in PySCF, 5 runs (24 atoms): 183 to 269 s each on 16 vCPUs (AMD EPYC, Intel Xeon).", "ωB97M-V/def2-QZVPPD single point in SMD water, in PySCF, 2 runs (10 to 14 atoms): 38 to 96 s each on 4 vCPUs (Intel Xeon)."]}